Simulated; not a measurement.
{"formula": "PuP4O12", "space_group": "P-1", "property": "magnetic ground state among collinear orders", "method": {"name": "r²SCAN", "program": "dft", "known_error": "On compounds of Ce, Yb and the actinides in our tests, it told rightly whether a magnet has a net moment or is an antiferromagnet in 29 of 41, and gave moments to 30 of 43 that have no magnetic order."}, "notes": ["The moments are spins alone, and a site's is that within a sphere whose radius is about 0.4 of its atom's shortest bond.", "The values with spin–orbit coupling rest on a further run, with no atom moved and the spins started along c. All the others leave it out. A small change in an actinide's spin doesn't show that the coupling matters little.", "A partly filled 5f shell has several states in r²SCAN, and a calculation can end in one that is up to 0.1 eV per atom above the lowest, with another gap and another ranking of the magnetic orders. An order of the 5f electrons can distort a crystal far more here than it really does: in our tests it strained a cubic one by 3.5%.", "The moments on plutonium are the spins alone, without the orbital moment, which opposes the spin and is usually as large or larger. The real moments on plutonium, and their order, may be quite different, or they may vanish.", "r²SCAN puts the filled 5f levels of plutonium too high and the empty ones too low, so the real gap may be much wider than r²SCAN's, as it was by 1.5 to 2 eV in our tests of three dioxides."], "caution": "Some of these results are doubtful; see the notes after them.", "values": {"magnetic_order": "ferromagnetic", "kind_of_order_is_decided_in_this_method": false, "net_moment_μB_per_formula_unit": 4.0, "magnetisation_T": 0.21, "site_moments_μB": {"Pu": 3.6}, "with_spin_orbit": {"sizes_of_spin_moments_μB": {"Pu": 3.45}, "net_spin_moment_μB_per_formula_unit": 3.85}, "without_it_on_the_same_k_points": {"sizes_of_spin_moments_μB": {"Pu": 3.6}, "net_spin_moment_μB_per_formula_unit": 4.0}, "list_of_orders_from_another_structure_or_filling": [{"order": "spins opposed in none of the Pu–Pu pairs at 5.56 Å, half at 5.94 Å and half at 5.99 Å", "energy_meV_per_magnetic_atom": -155}, {"order": "spins opposed in all of the Pu–Pu pairs at 5.56 Å, half at 5.94 Å and half at 5.99 Å", "energy_meV_per_magnetic_atom": -155}, {"order": "spins opposed in none of the Pu–Pu pairs at 5.56 Å, all at 5.94 Å and none at 5.99 Å", "energy_meV_per_magnetic_atom": -0.1}, {"order": "parallel spins", "energy_meV_per_magnetic_atom": 0}]}, "structure": {"cell": {"a": 8.264, "b": 8.385, "c": 8.63, "alpha": 117.99, "beta": 118.33, "gamma": 90.44}, "sites": [["Pu", "2i", 0.2238, 0.2218, 0.4338], ["P", "2i", 0.0347, 0.4896, 0.7719], ["P", "2i", 0.2592, 0.7427, 0.2233], ["P", "2i", 0.2644, 0.0131, 0.7546], ["P", "2i", 0.4961, 0.7391, 0.7792], ["O", "2i", 0.0555, 0.3666, 0.2601], ["O", "2i", 0.086, 0.3652, 0.6224], ["O", "2i", 0.0919, 0.6421, 0.2178], ["O", "2i", 0.0926, 0.9749, 0.7614], ["O", "2i", 0.2198, 0.9163, 0.2263], ["O", "2i", 0.2256, 0.5916, 0.0007], ["O", "2i", 0.2538, 0.0782, 0.6183], ["O", "2i", 0.3332, 0.8278, 0.692], ["O", "2i", 0.3371, 0.2133, 0.2303], ["O", "2i", 0.3993, 0.5347, 0.6697], ["O", "2i", 0.444, 0.1632, 0.9846], ["O", "2i", 0.4494, 0.758, 0.3861]], "relaxed_in": "r²SCAN", "starting_structure": "a guess, made by putting other elements into another crystal's structure, and relaxing or resizing it with learned potentials"}, "ground_state": {"method": "r²SCAN", "program": "dft", "energy_above_hull_meV_per_atom": 0}, "notes_on_the_results": {"notes": ["By their coarse meshes of k-points, the list's energies can be several meV off.", "The crystal's relaxation began in space group C2/m with 34 atoms in the primitive cell, and didn't keep that symmetry.", "The magnetic order is undecided, since the lowest states are too close to rank with confidence. One of them has opposed spins and no net moment, and the values are for another.", "This is the lowest state found from ten collinear starts. The list's distances and energies, per Pu, are from rougher runs with fewer k-points, on the structure to which parallel spins first relaxed. With the two compared states relaxed and with the full k-points, the best other state (spins opposed in all of the pairs at 5.56 Å, all at 5.94 Å and all at 5.99 Å) lies 0.2 meV per Pu higher. The gap depends on the order: in r²SCAN and on the same k-points, another state, with opposed spins and no net moment, has a gap that is 0.13 eV wider. The list leaves out further states, from +0.1 up.", "Parallel spins gain 180 meV per Pu by a distortion that changes the crystal's symmetry, to which an opposed order led, and the comparison allows for that. Much of that gain may come from another filling of the f orbitals, and not from the atoms' moves.", "The list is from before parallel spins gained 180 meV per Pu, so its differences hold much of that gain, and aren't couplings of the spins."]}}